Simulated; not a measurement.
{"film": "amorphous In–Ga–Zn oxide (In:Ga:Zn = 1:1:4)", "defect": "one added H", "method": "Plane-wave PAW DFT in VASP 6.6.1, with the potentials In_d, Ga_d_GW, Zn, O and H, at 450 eV, in a periodic amorphous cell of about 72 metal atoms, made self-consistent at the one k-point (¼, ¼, ¼). Each run begins with a rough one in PBEsol, which in a charged cell gives a BRMIX warning, as it starts from neutral atoms. Every run is a single point at a structure that r²SCAN relaxed in our DFT code, in a cell that a learned potential had quenched. A defect's structure is a minimum from a search about one site. It needn't be the lowest there, nor its charge the stable one. The cell has one defect for about 100 O, and a uniform background cancels any charge. Its O are matched to the perfect film's by the least movement, which also names any vacant site, and a distance from the defect is from the nearest of that site and its H. The O K edge is the absorption of X-rays by one O's 1s electron, in the dipole approximation, as the mean of three polarisations. The cell is made self-consistent, without spin, with a whole 1s electron or half of one taken from that O and from the cell, in the meta-GGA r²SCAN or LAK. With that density held, the empty levels are found at four special k-points. A line's energy is its level, plus the cost in total energy of the whole hole in the same functional, plus one constant for each method, which puts crystalline ZnO's highest peak at 537.6 eV, the median of seven published spectra, which span 1.1 eV. Lines are Gaussians, 1 eV wide at half height, and there are no vibrations or excitations of a second electron. Everything is for 528 to 548 eV. The edge is where the cross-section first reaches 0.25 Mb, the mean energy is weighted by it, and a peak is a maximum that stands out by 3% of the highest. An initial-state shift is the depth of r²SCAN's 1s level with no hole, less the mean in the perfect cell. For that, the levels of the half of the atoms that lie furthest from the defect are aligned with the perfect cell's. The O is the hydroxyl's, or at a vacancy the one within 4 Å whose level the vacancy changes most, up or down. It's compared with the O at the same site of the perfect film. A film's spectrum would be the mean over all its O. The initial-state shifts aren't corrected for the charged defect's periodic images or background. In, Ga and Zn count as bonded to O within 2.65, 2.35 and 2.5 Å, and to H within 2.45, 2.2 and 2.25, and H to O within 1.3.", "film's_making": "The film is modelled by 6 cubic, periodic and stoichiometric cells of 156 atoms, with no surface and no hydrogen of their own. A learned potential cooled each from a melt, at 10 K/ps from 1,900 to 700 K, at no pressure. 2 more of this film's cells were dropped for beginning to crystallise. r²SCAN relaxed the cells to zero pressure, though a cube keeps a shear stress of about 1 GPa, and aged them: it put a vacancy (neutral, and +2) or a proton at each O, or a hydride beside each metal atom, relaxed, undid that and relaxed again, and kept any form that was over 0.04 eV lower with no O–O or metal–metal bond. A wider search can still find lower ones. A sputtered or ALD film isn't made so, and its structure may differ.", "known_errors": "At three sites in r²SCAN with a whole hole, a 3×3×3 mesh in place of the four k-points changed the cross-section by 1% on average, and moved the edge and peaks by at most 0.1 eV, though a faint peak can come or go. No larger cell was tried, and no second code has repeated a spectrum.", "lab_check": "Six measured peaks of crystalline β-Ga₂O₃, In₂O₃ and Mg(OH)₂ were compared with our nearest ones. On the scale that we had fixed beforehand, from the highest peaks of ZnO and MgO, r²SCAN's with a whole hole were 1.0 eV off on average, or 30% of the peaks' spacing, which misses our bar of 15%. That matched different peaks of MgO, so after seeing the spectra we set the scale here on ZnO alone. On it the miss is 0.5 eV (15%) with a whole hole in either functional, which is no fresh test. Half a hole does as well on the oxides, but gives no separate first peak in the hydroxide. The heights weren't checked, and we found no measured spectrum of a film like these or of a defect.", "series": "O K edges: added H atoms in amorphous In–Ga–Zn oxide (In:Ga:Zn = 1:1:4)", "cell": {"name": "cell 5, site 79", "atoms_with_no_defect": "In12 Ga12 Zn48 O84", "side_Å": 12.55, "film's_density_g/cm³": 5.7}, "charge": "+1", "hydrogen_is": "a hydroxyl", "atoms_within_4_Å_of_the_defect_or_described_below,_by_their_numbers_in_this_cell,_xyz_in_Å": "H 156: 0.00 0.00 0.00; O 142: -0.20 -0.95 -0.13; O 148: 0.51 1.48 0.91; Zn 59: 0.28 -1.60 1.69; Ga 21: -0.94 2.38 0.13; O 129: 1.66 0.08 -2.06; Ga 18: 0.87 -1.56 -2.04; In 7: -2.06 -1.77 -0.90; Zn 61: 2.14 1.90 0.00; O 132: -0.95 2.17 -1.71; O 139: -0.73 -0.23 2.94; Zn 70: 0.81 1.06 2.82; Zn 29: -2.45 0.10 2.06; O 150: -2.54 1.85 0.99; O 79: 2.19 -1.86 1.66; O 126: -0.83 -1.89 -2.68; O 98: -3.06 0.08 -1.62; In 6: 0.66 1.66 -2.97; O 106: -3.28 -1.18 0.77; O 136: 1.51 -3.03 -1.13; Zn 31: 3.48 -0.48 1.38; O 91: 1.78 2.96 -1.66; O 78: -1.34 -3.69 -0.26; Zn 46: -2.37 1.46 -2.78; O 125: 3.88 0.76 -0.09; Zn 51: -3.90 0.68 -0.06", "O": "atom 142", "is": "a hydroxyl's O", "neighbours_(and_how_many_O_each_metal_has)": "Zn at 1.99 Å (4 O), In at 2.17 Å (6 O), Ga at 2.27 Å (5 O); H at 0.982 Å", "from_the_defect_Å": 0.98, "in_the_perfect_film": "Ga at 1.86 Å (4 O), Zn at 1.92 Å (4 O), In at 2.09 Å (6 O)", "moved_from_there_Å": 0.23, "initial-state_shift_in_r²SCAN_eV": 0.53, "of_which_the_change_from_the_perfect_film_eV": 1.12, "absorption_in_the_perfect_film": {"cross-section_in_Mb_at_every_0.5_eV_from_528_eV": {"r²SCAN, whole hole": "0.00 0.00 0.00 0.00 0.00 0.02 0.05 0.11 0.21 0.37 0.55 0.74 0.90 0.91 0.80 0.81 0.92 1.07 1.20 1.15 0.91 0.67 0.54 0.50 0.48 0.46 0.46 0.43 0.39 0.35 0.32 0.30 0.28 0.28 0.30 0.31 0.30 0.32 0.34 0.32 0.33", "r²SCAN, half a hole": "0.00 0.00 0.00 0.01 0.02 0.05 0.09 0.15 0.24 0.35 0.49 0.65 0.77 0.77 0.73 0.78 0.93 1.17 1.41 1.46 1.22 0.95 0.78 0.71 0.68 0.67 0.64 0.59 0.52 0.46 0.41 0.36 0.34 0.35 0.35 0.35 0.37 0.37 0.35 0.35 0.37", "LAK, whole hole": "0.00 0.00 0.00 0.00 0.01 0.02 0.05 0.11 0.21 0.35 0.53 0.72 0.89 0.91 0.81 0.81 0.92 1.04 1.15 1.10 0.88 0.65 0.53 0.48 0.46 0.45 0.45 0.42 0.38 0.34 0.31 0.29 0.28 0.28 0.29 0.30 0.30 0.32 0.33 0.32 0.32"}, "peaks_in_eV_(and_Mb)": {"r²SCAN, whole hole": "534.3 (0.93), 537.1 (1.21)", "r²SCAN, half a hole": "534.2 (0.78), 537.3 (1.48)", "LAK, whole hole": "534.3 (0.93), 537.1 (1.16)"}, "edge_eV": {"r²SCAN, whole hole": 532.15, "r²SCAN, half a hole": 532.06, "LAK, whole hole": 532.16}, "mean_energy_eV": {"r²SCAN, whole hole": 538.38, "r²SCAN, half a hole": 538.71, "LAK, whole hole": 538.37}}, "absorption_with_the_defect": {"cross-section_in_Mb_at_every_0.5_eV_from_528_eV": {"r²SCAN, whole hole": "0.00 0.00 0.00 0.00 0.00 0.00 0.00 0.00 0.01 0.04 0.09 0.19 0.34 0.50 0.68 0.91 1.10 1.04 0.92 1.00 1.23 1.39 1.22 0.99 0.93 0.89 0.75 0.56 0.44 0.44 0.50 0.47 0.43 0.39 0.34 0.31 0.29 0.28 0.28 0.28 0.29", "r²SCAN, half a hole": "0.00 0.00 0.00 0.00 0.00 0.00 0.00 0.01 0.03 0.06 0.12 0.20 0.31 0.41 0.54 0.71 0.82 0.78 0.78 0.86 0.99 1.08 1.14 1.19 1.32 1.43 1.25 0.90 0.72 0.73 0.74 0.70 0.64 0.52 0.42 0.39 0.38 0.36 0.34 0.35 0.35", "LAK, whole hole": "0.00 0.00 0.00 0.00 0.00 0.00 0.00 0.00 0.01 0.04 0.09 0.18 0.31 0.46 0.65 0.90 1.15 1.12 0.96 0.99 1.20 1.36 1.21 0.95 0.86 0.83 0.74 0.58 0.44 0.42 0.47 0.48 0.44 0.40 0.35 0.32 0.29 0.27 0.27 0.27 0.29"}, "peaks_in_eV_(and_Mb)": {"r²SCAN, whole hole": "536.1 (1.11), 538.5 (1.39), 543.1 (0.50)", "r²SCAN, half a hole": "536.0 (0.82), 540.5 (1.43)", "LAK, whole hole": "536.2 (1.18), 538.5 (1.36), 543.3 (0.49)"}, "edge_eV": {"r²SCAN, whole hole": 533.71, "r²SCAN, half a hole": 533.72, "LAK, whole hole": 533.79}, "mean_energy_eV": {"r²SCAN, whole hole": 539.42, "r²SCAN, half a hole": 540.13, "LAK, whole hole": 539.42}}, "change_from_the_perfect_film_eV": {"edge": {"r²SCAN, whole hole": 1.55, "r²SCAN, half a hole": 1.66, "LAK, whole hole": 1.63}, "mean energy": {"r²SCAN, whole hole": 1.04, "r²SCAN, half a hole": 1.41, "LAK, whole hole": 1.05}}, "run_times": ["r²SCAN ground state, with core levels and field gradients, in VASP, 2 runs (156 to 157 atoms): 602 to 850 s each on 16 vCPUs (AMD EPYC).", "r²SCAN single point with a core hole, and its absorption at that density, in VASP, 2 runs (156 to 157 atoms): 1,625 to 1,638 s each on 16 vCPUs (AMD EPYC, Intel Xeon).", "r²SCAN single point with half a core hole, and its absorption at that density, in VASP, 2 runs (156 to 157 atoms): 1,277 to 1,845 s each on 16 vCPUs (Intel Xeon).", "LAK single point with a core hole, and its absorption at that density, in VASP, 2 runs (156 to 157 atoms): 2,418 to 2,440 s each on 16 vCPUs (AMD EPYC).", "LAK ground state, with core levels and field gradients, in VASP, 2 runs (156 to 157 atoms): 857 to 866 s each on 16 vCPUs (AMD EPYC)."]}